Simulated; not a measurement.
{"formula": "HgSe", "space_group": "P3_221", "property": "self-trapping of a carrier as a small polaron", "of": {"carrier": "electron"}, "method": {"name": "r²SCAN+rVV10 supercell at one k-point, searched from several distortions in PBEsol, with the carrier's self-interaction avoided by taking its energy from an orbital of the distorted, neutral cell and its forces from a run with a twentieth of it", "program": "VASP 6.6.1, with our DFT code for the permittivities", "known_error": "In 34 cases in oxides and halides, of which only three were free holes, it agreed with measurement on whether a carrier traps itself."}, "notes": ["A starting distortion around a single atom was calculated for Hg, and for no other element.", "The values leave out spin–orbit coupling.", "The remaining notes are on the crystal's structure and ground state.", "Without spin–orbit coupling, a narrow gap in r²SCAN+rVV10 of a compound of Sb, Te, Hg or Tl can be too wide as well as too narrow."], "values": {"trapping_energy_eV": 0.0}, "structure": {"cell": {"a": 4.299, "c": 9.793}, "sites": [["Hg", "3a", 0.3041, 0, "2/3"], ["Se", "3b", 0.4857, 0, "1/6"]], "relaxed_in": "r²SCAN+rVV10", "starting_structure": "a calculated one from the Materials Project"}, "ground_state": {"method": "r²SCAN+rVV10", "program": "our DFT code", "energy_above_hull_meV_per_atom": 0, "magnetic_order": "none"}, "notes_on_the_results": {"notes": ["The supercell has 54 atoms, and its images lie 12.3 Å apart. In that cell, at one mean-value k-point, away from Γ, VASP relaxed two starting distortions with PBEsol, in which none bound the electron, and then the likeliest of them with r²SCAN+rVV10. In r²SCAN+rVV10, at that k-point, the undistorted cell's lowest empty orbital is 62% on Se and 38% on Hg, counting only what lies within spheres about the atoms, which would miss much of it if it is s-like.", "No self-trapped electron was found. From the likeliest starting structure it spread too far to count as localised in both functionals, even when the forces that it exerts on the atoms were artificially increased. So the trapping energy is given as 0. A large polaron, wider than the cell, isn't ruled out."]}, "run_times": {"this_property": ["Our DFT code, r²SCAN single point, 2 runs (6 atoms): 6 s (81 k-points) and 8 s (243 k-points) on 4 vCPUs.", "Our DFT code, r²SCAN single point with band energies, 4 runs (6 atoms, 81 k-points): from 3 s (bands at 19 k-points) to 16 s (bands at 69 k-points) on 4 vCPUs, summing to 34 s.", "Our DFT code, r²SCAN DFPT Γ-point phonons, permittivity and Born charges with their ground state (6 atoms, 196 k-points, further k-points of its own for the field's response): 79 s on 4 vCPUs (AMD EPYC 9R45)."]}}